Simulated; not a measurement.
{"formula": "K2Pb2SeS2", "space_group": "C2/m", "property": "orbital make-up of the electronic states", "method": {"name": "r²SCAN+rVV10, with Löwdin's projections of the states", "program": "our DFT code", "known_error": "In our tests on 61 crystals, our DFT code and VASP agreed within 0.05 eV on a centre and 1 point on a share nine times in ten, but another choice of orbitals often changes a share by 10 to 60% of itself, and typically moves a centre by 0.1 eV, or by 0.3 for an early metal's d and 0.7 for a metal's p."}, "notes": ["Our DFT code projects the states on free atoms' orbitals, made orthogonal by Löwdin's method, and our own script averages over energy, so counts and shares are approximate.", "A shell's centre is the mean energy of the middle 80% of its filled states, over all its element's atoms, and its marks are the means around their 10% and 90% points. Its count includes its share of the bonds, so a formally empty shell has one too.", "Energies are from the valence-band top, and states are counted down to −17 eV. A shell may have gaps between its marks, so its centre is a mean and needn't be a level. Weight in a distant band can pull a mark far out, and the centre too.", "The shares of the highest filled and the lowest empty state are means over any states that are degenerate with them. Those within 0.3 eV can differ, since a flatter band nearby can outweigh that state.", "The rest of the states lies in shells that aren't named, such as most elements' outer s, or in no orbital, as between the atoms. Most metals' empty p shells aren't projected on, so their neighbours' counts and shares take in part of that weight.", "These states are calculated without spin–orbit coupling, which would split Pb 6p and Se 4p.", "The remaining notes are on the crystal's structure and ground state.", "Without spin–orbit coupling, the gap in r²SCAN+rVV10 of a compound of Pb, Bi or Po can be far wider than the real one, as it is in PbTe and Bi₂Te₃.", "With spin–orbit coupling a gap in r²SCAN+rVV10 is usually too narrow, so it needn't be nearer the real one than the gap without."], "structure": {"cell": {"a": 14.302, "b": 4.339, "c": 7.861, "beta": 112.76}, "sites": [["K", "4i", 0.4708, 0, 0.2728], ["Pb", "4i", 0.2112, 0, 0.2684], ["Se", "2a", 0, 0, 0], ["S", "4i", 0.1488, 0, 0.5441]], "relaxed_in": "r²SCAN+rVV10", "starting_structure": "a calculated one from the Alexandria database"}, "values": {"filled_shells": {"K 3p": {"electrons_per_atom": 6.0, "centre_eV": -13.75, "lower_mark_eV": -14.0, "upper_mark_eV": -13.5}, "Pb 6s": {"electrons_per_atom": 1.9, "centre_eV": -7.35, "lower_mark_eV": -10.1, "upper_mark_eV": -2.1}, "Pb 6p": {"electrons_per_atom": 1.7, "centre_eV": null, "lower_mark_eV": null, "upper_mark_eV": -1.1}, "Se 4p": {"electrons_per_atom": 5.0, "centre_eV": -1.08, "lower_mark_eV": -3.1, "upper_mark_eV": -0.3}, "S 3p": {"electrons_per_atom": 4.8, "centre_eV": -2.18, "lower_mark_eV": -4.4, "upper_mark_eV": -0.7}}, "shares_within_0.3_eV_of_the_valence_band_top_percent": {"S 3p": 38, "Se 4p": 38, "Pb 6s": 13, "Pb 6p": 8, "the rest": 3}, "shares_within_0.3_eV_of_the_conduction_band_bottom_percent": {"Pb 6p": 58, "S 3p": 10, "Pb 6s": 8, "Se 4p": 2, "the rest": 23}, "shares_of_the_highest_filled_state_percent": {"S 3p": 46, "Se 4p": 33, "Pb 6s": 12, "Pb 6p": 7, "the rest": 3}, "shares_of_the_lowest_empty_state_percent": {"Pb 6p": 58, "S 3p": 10, "Pb 6s": 9, "the rest": 24}}, "ground_state": {"method": "r²SCAN+rVV10", "program": "our DFT code", "energy_above_hull_meV_per_atom": 120, "magnetic_order": "none"}, "notes_on_the_results": {"notes": ["Part of Pb 6p lies far down, among the s bands, which pull its lower mark down to −11.4 eV, and can pull its centre too, which comes out at −3.39 eV, so neither is given as a value.", "The highest energy at which K 3p holds most of the states is −13.53 eV, and the next band begins 0.45 eV above that."]}, "run_times": {"this_property": ["Our DFT code, r²SCAN+rVV10 single point with density of states (7 atoms, 144 k-points, 1,568-point k-mesh for the density of states): 16 s on 16 vCPUs (AMD EPYC)."]}}